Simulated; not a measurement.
{"formula": "CaCo3P2", "space_group": "C2/m", "property": "Bader charges", "method": {"name": "r²SCAN, with Bader's analysis of the density", "program": "our DFT code", "known_error": "In our tests on over 100 crystals, our DFT code's and VASP's mean charges of an element differed by 0.01 e in the median, and by about 0.3 e at most, in perchlorates, where our DFT code's match a calculation with all the electrons."}, "notes": ["Sites are numbered by element in the order of the structure's list, and are given only where an element's atoms differ by 0.05 e or more.", "A Bader charge is not an oxidation state: in a salt it's usually smaller, and in an alloy it also counts how the atoms share the space.", "Our own script averages the atoms' charges, and gives any maximum of the density on a bond between two like atoms of a non-metal or metalloid to those atoms.", "Electrons between the atoms, as in an electride, count as an atom's unless the density has a maximum there.", "The remaining notes are on the crystal's structure and ground state.", "r²SCAN puts the magnetic metals Cr, Fe and Co too low in energy beside many of their compounds, so one that has been made can seem unstable, most of all where that element is among its competing phases.", "r²SCAN can give a metal moments that are too large, or that the real one lacks, and can choose the wrong order."], "structure": {"cell": {"a": 14.29, "b": 3.677, "c": 6.825, "beta": 114.44}, "sites": [["Ca", "4i", 0.1534, 0, 0.0628], ["Co", "4i", 0.0398, 0, 0.3722], ["Co", "4i", 0.3177, 0, 0.5668], ["Co", "4i", 0.4118, 0, 0.3448], ["P", "4i", 0.1866, 0, 0.6548], ["P", "4i", 0.4789, 0, 0.8116]], "relaxed_in": "r²SCAN", "starting_structure": "a calculated one from the Alexandria database"}, "values": {"mean_charges_e": {"Ca": 1.37, "Co": 0.06, "P": -0.78}, "charges_of_unlike_sites_e": {"P1": -0.84, "P2": -0.72}, "mean_basin_volumes_Å3": {"Ca": 12.6, "Co": 11.4, "P": 17.3}}, "ground_state": {"method": "r²SCAN", "program": "our DFT code", "energy_above_hull_meV_per_atom": 64, "magnetic_order": "ferromagnetic"}, "notes_on_the_results": {"notes": ["The remaining notes are on the crystal's structure and ground state.", "Another structure of this formula, one from Alexandria in space group C2/m too but with its atoms arranged differently, lies 17 meV per atom below the crystal."]}, "run_times": {"this_property": ["Our DFT code, r²SCAN single point with Bader charges (12 atoms, 768 k-points, spin-polarised): 2.2 min on 16 vCPUs (Intel Xeon)."]}}